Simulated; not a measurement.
{"series": "Competing phases: rutile TiO₂ with n times 1 Al for Ti and 1 Ta for Ti, in the lowest arrangement found, stress-free", "what_changes": "the share", "about": "These values are gathered from the members' own records, and the series may have further members that aren't given here. A pair of members is compared in the methods that have both. The methods disagree on it if two put it in opposite orders, each by more than any stated margin, and it's otherwise too close to tell if one is within that margin. Signs are counted likewise. A percentage is null where the mean size is within the margin. Agreement between methods doesn't show that they're right.", "quantities": [{"quantity": "the anatase phase's energy over the rutile one's, in meV per formula unit", "methods_and_checks": [{"for": ["n = 0"], "about": "DFT in VASP at 0 K, in small ordered cells, from structures that the learned potential PET-MAD proposed. Each functional has its own relaxations, but for HSE06, which is on the r²SCAN+rVV10 structures. Of the checks against measurements that bear on such cells, r²SCAN+rVV10 passed none and missed 1, as the members' records say. Every method here puts undoped anatase, brookite and α-PbO₂-type TiO₂ below rutile, though all three are measured to lie above it."}, {"for": ["n = 1 in 16 formula units, Ti₁₄AlTaO₃₂", "n = 1 in 8 formula units, Ti₆AlTaO₁₆", "n = 2 in 8 formula units, Ti₄Al₂Ta₂O₁₆", "n = 4 in 8 formula units, Al₄Ta₄O₁₆"], "about": "DFT in VASP at 0 K, in small ordered cells, from structures that the learned potential PET-MAD proposed. Each functional has its own relaxations, but for HSE06, which is on the r²SCAN+rVV10 structures. Of the checks against measurements that bear on such cells, r²SCAN+rVV10 passed none and missed 1, as the members' records say. A doped cell is one arrangement in one shape of cell, either of which can decide the sign of a change. Every method here puts undoped anatase, brookite and α-PbO₂-type TiO₂ below rutile, though all three are measured to lie above it."}], "members": [{"member": "n = 0", "r²SCAN+rVV10": -4.3, "PBEsol": -62.8, "LDA": -34.6, "HSE06": -91.3}, {"member": "n = 1 in 16 formula units, Ti₁₄AlTaO₃₂", "r²SCAN+rVV10": 12.4, "PBEsol": -46.6, "LDA": -17.2, "HSE06": -77.4}, {"member": "n = 1 in 8 formula units, Ti₆AlTaO₁₆", "note": "As the cell repeats, its added Al and Ta atoms form endless rows of sites under 4.7 Å apart.", "r²SCAN+rVV10": -2.0, "PBEsol": -57.7, "LDA": -30.2, "HSE06": -88.0}, {"member": "n = 2 in 8 formula units, Ti₄Al₂Ta₂O₁₆", "note": "As the cell repeats, its added Al and Ta atoms form an endless network of sites under 4.7 Å apart.", "r²SCAN+rVV10": 8.2, "PBEsol": -47.2, "LDA": -17.6, "HSE06": -75.9}, {"member": "n = 4 in 8 formula units, Al₄Ta₄O₁₆", "note": "As the cell repeats, its added Al and Ta atoms form an endless network of sites under 4.7 Å apart.", "r²SCAN+rVV10": 58.2, "PBEsol": 0.4, "LDA": 36.5, "HSE06": -32.1}], "agreement": {"margin": 1.5, "all methods": {"on_each_member's_sign": {"agree": 2, "disagree": 3}, "on_each_pair's_order": {"agree": 9, "disagree": 0, "too_close_to_tell": 1}}, "PBEsol against r²SCAN+rVV10": {"on_each_member's_sign": {"agree": 2, "disagree": 2, "too_close_to_tell": 1}, "on_each_pair's_order": {"agree": 9, "disagree": 0, "too_close_to_tell": 1}, "mean_difference": -57.3, "mean_absolute_difference_as_percent_of_the_mean_size": 336.5, "mean_absolute_difference_in_changes_between_members_as_percent_of_their_mean_size": 7.2}, "LDA against r²SCAN+rVV10": {"on_each_member's_sign": {"agree": 3, "disagree": 2}, "on_each_pair's_order": {"agree": 9, "disagree": 0, "too_close_to_tell": 1}, "mean_difference": -27.1, "mean_absolute_difference_as_percent_of_the_mean_size": 159.3, "mean_absolute_difference_in_changes_between_members_as_percent_of_their_mean_size": 15.1}, "HSE06 against r²SCAN+rVV10": {"on_each_member's_sign": {"agree": 2, "disagree": 3}, "on_each_pair's_order": {"agree": 9, "disagree": 0, "too_close_to_tell": 1}, "mean_difference": -87.4, "mean_absolute_difference_as_percent_of_the_mean_size": 513.7, "mean_absolute_difference_in_changes_between_members_as_percent_of_their_mean_size": 11.6}}}, {"quantity": "the brookite phase's energy over the rutile one's, in meV per formula unit", "methods_and_checks": [{"for": ["n = 0"], "about": "DFT in VASP at 0 K, in small ordered cells, from structures that the learned potential PET-MAD proposed. Each functional has its own relaxations, but for HSE06, which is on the r²SCAN+rVV10 structures. Of the checks against measurements that bear on such cells, r²SCAN+rVV10 passed none and missed 1, as the members' records say. Every method here puts undoped anatase, brookite and α-PbO₂-type TiO₂ below rutile, though all three are measured to lie above it."}, {"for": ["n = 1 in 16 formula units, Ti₁₄AlTaO₃₂", "n = 1 in 8 formula units, Ti₆AlTaO₁₆", "n = 2 in 8 formula units, Ti₄Al₂Ta₂O₁₆", "n = 4 in 8 formula units, Al₄Ta₄O₁₆"], "about": "DFT in VASP at 0 K, in small ordered cells, from structures that the learned potential PET-MAD proposed. Each functional has its own relaxations, but for HSE06, which is on the r²SCAN+rVV10 structures. Of the checks against measurements that bear on such cells, r²SCAN+rVV10 passed none and missed 1, as the members' records say. A doped cell is one arrangement in one shape of cell, either of which can decide the sign of a change. Every method here puts undoped anatase, brookite and α-PbO₂-type TiO₂ below rutile, though all three are measured to lie above it."}], "members": [{"member": "n = 0", "r²SCAN+rVV10": -15.7, "PBEsol": -41.3, "LDA": -31.4, "HSE06": -40.8}, {"member": "n = 1 in 16 formula units, Ti₁₄AlTaO₃₂", "r²SCAN+rVV10": -5.6, "PBEsol": -31.4, "LDA": -21.5, "HSE06": -32.4}, {"member": "n = 1 in 8 formula units, Ti₆AlTaO₁₆", "note": "As the cell repeats, its added Al and Ta atoms form endless rows of sites under 4.7 Å apart.", "r²SCAN+rVV10": -13.7, "PBEsol": -36.9, "LDA": -28.1, "HSE06": -38.2}, {"member": "n = 2 in 8 formula units, Ti₄Al₂Ta₂O₁₆", "note": "As the cell repeats, its added Al and Ta atoms form an endless network of sites under 4.7 Å apart.", "r²SCAN+rVV10": -18.1, "PBEsol": -41.1, "LDA": -32.7, "HSE06": -41.1}, {"member": "n = 4 in 8 formula units, Al₄Ta₄O₁₆", "note": "As the cell repeats, its added Al and Ta atoms form an endless network of sites under 4.7 Å apart.", "r²SCAN+rVV10": -7.0, "PBEsol": -28.2, "LDA": -19.0, "HSE06": -34.2}], "agreement": {"margin": 1.5, "all methods": {"on_each_member's_sign": {"agree": 5, "disagree": 0}, "on_each_pair's_order": {"agree": 8, "disagree": 1, "too_close_to_tell": 1}}, "PBEsol against r²SCAN+rVV10": {"on_each_member's_sign": {"agree": 5, "disagree": 0}, "on_each_pair's_order": {"agree": 8, "disagree": 0, "too_close_to_tell": 2}, "mean_difference": -23.8, "mean_absolute_difference_as_percent_of_the_mean_size": 197.7, "mean_absolute_difference_in_changes_between_members_as_percent_of_their_mean_size": 35.0}, "LDA against r²SCAN+rVV10": {"on_each_member's_sign": {"agree": 5, "disagree": 0}, "on_each_pair's_order": {"agree": 8, "disagree": 0, "too_close_to_tell": 2}, "mean_difference": -14.5, "mean_absolute_difference_as_percent_of_the_mean_size": 120.8, "mean_absolute_difference_in_changes_between_members_as_percent_of_their_mean_size": 27.0}, "HSE06 against r²SCAN+rVV10": {"on_each_member's_sign": {"agree": 5, "disagree": 0}, "on_each_pair's_order": {"agree": 8, "disagree": 0, "too_close_to_tell": 2}, "mean_difference": -25.3, "mean_absolute_difference_as_percent_of_the_mean_size": 210.6, "mean_absolute_difference_in_changes_between_members_as_percent_of_their_mean_size": 31.8}}}, {"quantity": "the α-PbO₂-type phase's energy over the rutile one's, in meV per formula unit", "methods_and_checks": [{"for": ["n = 0"], "about": "DFT in VASP at 0 K, in small ordered cells, from structures that the learned potential PET-MAD proposed. Each functional has its own relaxations, but for HSE06, which is on the r²SCAN+rVV10 structures. Of the checks against measurements that bear on such cells, r²SCAN+rVV10 passed none and missed 1, as the members' records say. Every method here puts undoped anatase, brookite and α-PbO₂-type TiO₂ below rutile, though all three are measured to lie above it."}, {"for": ["n = 1 in 16 formula units, Ti₁₄AlTaO₃₂", "n = 1 in 8 formula units, Ti₆AlTaO₁₆", "n = 2 in 8 formula units, Ti₄Al₂Ta₂O₁₆", "n = 4 in 8 formula units, Al₄Ta₄O₁₆"], "about": "DFT in VASP at 0 K, in small ordered cells, from structures that the learned potential PET-MAD proposed. Each functional has its own relaxations, but for HSE06, which is on the r²SCAN+rVV10 structures. Of the checks against measurements that bear on such cells, r²SCAN+rVV10 passed none and missed 1, as the members' records say. A doped cell is one arrangement in one shape of cell, either of which can decide the sign of a change. Every method here puts undoped anatase, brookite and α-PbO₂-type TiO₂ below rutile, though all three are measured to lie above it."}], "members": [{"member": "n = 0", "r²SCAN+rVV10": -26.6, "PBEsol": -22.4, "LDA": -28.5, "HSE06": -6.2}, {"member": "n = 1 in 16 formula units, Ti₁₄AlTaO₃₂", "r²SCAN+rVV10": -18.3, "PBEsol": -15.5, "LDA": -21.9, "HSE06": -0.8}, {"member": "n = 1 in 8 formula units, Ti₆AlTaO₁₆", "note": "As the cell repeats, its added Al and Ta atoms form endless rows of sites under 4.7 Å apart.", "r²SCAN+rVV10": -28.2, "PBEsol": -23.5, "LDA": -32.3, "HSE06": -9.4}, {"member": "n = 2 in 8 formula units, Ti₄Al₂Ta₂O₁₆", "note": "As the cell repeats, its added Al and Ta atoms form an endless network of sites under 4.7 Å apart.", "r²SCAN+rVV10": -61.4, "PBEsol": -55.5, "LDA": -67.8, "HSE06": -37.6}, {"member": "n = 4 in 8 formula units, Al₄Ta₄O₁₆", "note": "As the cell repeats, its added Al and Ta atoms form an endless network of sites under 4.7 Å apart.", "r²SCAN+rVV10": -94.4, "PBEsol": -88.1, "LDA": -104.4, "HSE06": -75.0}], "agreement": {"margin": 1.5, "all methods": {"on_each_member's_sign": {"agree": 4, "disagree": 0, "too_close_to_tell": 1}, "on_each_pair's_order": {"agree": 9, "disagree": 0, "too_close_to_tell": 1}}, "PBEsol against r²SCAN+rVV10": {"on_each_member's_sign": {"agree": 5, "disagree": 0}, "on_each_pair's_order": {"agree": 9, "disagree": 0, "too_close_to_tell": 1}, "mean_difference": 4.78, "mean_absolute_difference_as_percent_of_the_mean_size": 10.4, "mean_absolute_difference_in_changes_between_members_as_percent_of_their_mean_size": 4.7}, "LDA against r²SCAN+rVV10": {"on_each_member's_sign": {"agree": 5, "disagree": 0}, "on_each_pair's_order": {"agree": 10, "disagree": 0}, "mean_difference": -5.2, "mean_absolute_difference_as_percent_of_the_mean_size": 11.4, "mean_absolute_difference_in_changes_between_members_as_percent_of_their_mean_size": 10.2}, "HSE06 against r²SCAN+rVV10": {"on_each_member's_sign": {"agree": 4, "disagree": 0, "too_close_to_tell": 1}, "on_each_pair's_order": {"agree": 10, "disagree": 0}, "mean_difference": 20.0, "mean_absolute_difference_as_percent_of_the_mean_size": 43.6, "mean_absolute_difference_in_changes_between_members_as_percent_of_their_mean_size": 7.6}}}]}